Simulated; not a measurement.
{"formula": "Na4Ti5O12", "space_group": "C2/m", "property": "refractive index and optical absorption", "method": {"name": "r²SCAN by independent particles, moved to HSE06's gap, without excitons, local fields, phonons or spin–orbit coupling", "program": "dft", "known_error": "In our tests on 54 crystals with direct gaps over 1.2 eV, it missed the refractive index measured below the gap by 3% on average, while Abbe numbers were about a quarter too high, and absorption near the edge was often only half the measured."}, "notes": ["The onsets share the error of HSE06's gap. In our tests on 35 oxides of early transition metals to which it gave over 4 eV, HSE06's gap was always wider than the measured one, mostly an edge of absorption, by 1.0 eV on average.", "Coordinates of k are in the reciprocal axes of the conventional cell.", "The remaining notes are on the crystal's structure and ground state.", "In a wide-gap oxide of Ti, V, Nb, Ta, Mo or W, the gap in r²SCAN is typically 0 to 15% below the measured edge of absorption, by our tests."], "caution": "The crystal's structure or ground state is in some doubt; see the notes after the results.", "structure": {"cell": {"a": 26.535, "b": 2.957, "c": 6.245, "beta": 94.55}, "sites": [["Na", "4i", 0.0803, 0, 0.3849], ["Na", "4i", 0.1919, 0, 0.6006], ["Ti", "2a", 0, 0, 0], ["Ti", "4i", 0.2074, 0, 0.1077], ["Ti", "4i", 0.4034, 0, 0.1467], ["O", "4i", 0.0486, 0, 0.7784], ["O", "4i", 0.1351, 0, 0.0127], ["O", "4i", 0.282, 0, 0.1106], ["O", "4i", 0.2932, 0, 0.7004], ["O", "4i", 0.3768, 0, 0.3882], ["O", "4i", 0.4592, 0, 0.8703]], "relaxed_in": "r²SCAN", "starting_structure": "a calculated one from the Open Quantum Materials Database"}, "values": {"refractive_index_at_long_wavelengths": 2.03, "electronic_permittivity": 4.11, "refractive_index_at_589_nm": 2.08, "refractive_index_at_589_nm_by_polarisation": {"at 32° from c": 1.99, "at 27° from a": 2.09, "along b": 2.17}, "birefringence_at_long_wavelengths": 0.162, "birefringence_at_589_nm": 0.181, "abbe_number": 25, "onset_of_direct_absorption_at_1_per_μm_eV": 4.67, "onset_above_band_gap_eV": 0.1, "onset_of_direct_absorption_at_10_per_μm_eV": 4.9, "direct_absorption_at_589_nm_per_μm": 0, "efficiency_of_an_ideal_solar_cell_0.5_μm_thick_by_direct_absorption_percent": 0.0}, "ground_state": {"method": "r²SCAN", "program": "dft", "energy_above_hull_meV_per_atom": 19, "magnetic_order": "none"}, "notes_on_the_results": {"notes": ["Every transition is moved up by 1.21 eV, which makes the least direct gap 4.65 eV, as in HSE06. The band gap in HSE06 is 4.57 eV, and without phonons nothing is absorbed between the two.", "The transition across r²SCAN's least direct gap, at a point near k = (0, 0.03, 0), is weak: its Kane energy 2|p|²/m is 0.02 eV, as a mean over polarisations. The first transition at that point whose mean Kane energy is 1 eV or more lies 0.35 eV higher.", "Some polarisation reaches 1 per μm at 4.65 eV, and at 4.80 eV all of them do, a spread of 0.15 eV. The first polarisation lies at 15° from a and the last at 12° from c, 89° apart.", "Up to 12 eV, the mean ε₂, smoothed, has peaks of 5.5 at 6.6 eV and 7.7 at 8.8 eV.", "The remaining notes are on the crystal's structure and ground state.", "The crystal lies 19 meV per atom above another structure of this formula, one from the Materials Project in space group P-3."]}, "run_times": {"this_property": ["HSE06 single point with band energies (21 atoms, 49 k-points, bands at 8 k-points): 48 s on 16 vCPUs (AMD EPYC).", "r²SCAN single point with independent-particle optics, 2 runs (21 atoms, 75 k-points): 26 s (1 k-point for the optics, 57 empty bands) and 7.4 min (82 empty bands) on 4 vCPUs (AMD EPYC).", "Together these used 44 vCPU-minutes."]}}